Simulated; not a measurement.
{"formula": "Ca6ON2F3", "space_group": "C2/m", "property": "phonon spectrum", "method": {"name": "harmonic phonons by finite displacements in r²SCAN", "program": "Our DFT code for the forces and phonopy 4.13 for the interpolation, with our own scripts for the force constants and sums", "known_error": "In our tests of r²SCAN, 11 of 136 crystals with a measured structure had an imaginary mode, and in 7 crystals whose lowest mode was at 20i to 73i cm⁻¹, VASP's lay within 9 cm⁻¹ of it."}, "notes": ["The force constants are from frozen waves at 6 distinct wavevectors, on a superlattice that is at least 11 Å across.", "The zone's boundary is listed only where a wave doubles the cell.", "The dispersion's lines are in the reciprocal axes of the conventional cell, and run from Γ up to the wave that doubles the primitive cell. A point with * is interpolated, which is least sure for the lowest branches, and can make a real mode imaginary. Without the LO–TO splitting, its longitudinal modes may be too low at ζ = 0, and any interpolated point is less sure.", "A negative frequency is an imaginary one.", "Wavevectors q are in the reciprocal axes of the conventional cell. After ≡ comes the shortest equivalent one.", "The remaining notes are on the crystal's structure and ground state.", "r²SCAN can choose the wrong magnetic order, or give one to a crystal that really has none."], "caution": "Some of these results are doubtful; see the notes after them.", "structure": {"cell": {"a": 5.962, "b": 10.833, "c": 6.037, "beta": 105.02}, "sites": [["Ca", "4i", 0.2825, 0, 0.7852], ["Ca", "8j", 0.2236, 0.1674, 0.2253], ["O", "2a", 0, 0, 0], ["N", "4g", 0, 0.334, 0], ["F", "2d", 0, 0.5, 0.5], ["F", "4h", 0, 0.2244, 0.5]], "relaxed_in": "r²SCAN", "starting_structure": "a calculated one from the Alexandria database"}, "values": {"has_imaginary_modes": true, "most_imaginary_frequency_cm-1": -107, "most_imaginary_at": "Γ", "highest_frequency_cm-1": 531, "optical_frequencies_at_gamma_cm-1": [-107, 99, 147, 160, 160, 170, 171, 177, 206, 208, 210, 213, 216, 231, 239, 252, 254, 259, 262, 276, 281, 285, 288, 293, 302, 312, 349, 350, 391, 407, 437, 450, 458], "frequencies_at_zone_boundary_cm-1": {"q = (1, 0, 0) ≡ (0, 1, 0)": [-91, 56, 65, 90, 111, 136, 150, 160, 179, 180, 193, 198, 200, 208, 214, 214, 228, 231, 231, 240, 255, 265, 276, 280, 282, 293, 298, 310, 322, 334, 340, 401, 436, 465, 477, 505], "q = (0, 0, 1/2)": [-52, 36, 66, 71, 134, 144, 158, 164, 171, 180, 183, 188, 208, 225, 229, 232, 238, 239, 244, 247, 267, 270, 274, 280, 288, 290, 291, 310, 314, 346, 377, 393, 407, 436, 448, 531], "q = (1, 0, 1/2) ≡ (0, 1, 1/2)": [-42, 42, 134, 134, 137, 154, 157, 162, 174, 176, 176, 178, 186, 209, 212, 216, 218, 232, 242, 244, 256, 259, 263, 285, 289, 300, 306, 315, 316, 329, 337, 427, 461, 461, 472, 479], "q = (1/2, 1/2, 0)": [72, 94, 104, 121, 132, 135, 152, 168, 169, 177, 181, 190, 192, 218, 220, 226, 228, 234, 241, 244, 249, 256, 267, 273, 282, 295, 302, 303, 318, 321, 350, 386, 429, 458, 485, 520], "q = (1/2, 1/2, 1/2)": [90, 109, 111, 122, 137, 141, 144, 157, 174, 178, 182, 183, 184, 193, 195, 215, 221, 235, 246, 255, 258, 269, 275, 281, 284, 288, 296, 323, 328, 332, 351, 404, 440, 465, 485, 492]}, "dispersion_cm-1": {"(ζ, 0, 0)": {"ζ = 0": [-107, 0, 0, 0, 99, 147, 160, 160, 170, 171, 177, 206, 208, 210, 213, 216, 231, 239, 252, 254, 259, 262, 276, 281, 285, 288, 293, 302, 312, 349, 350, 391, 407, 437, 450, 458], "ζ = 1/2*": [58, 84, 105, 120, 138, 152, 154, 158, 168, 171, 178, 195, 199, 216, 222, 226, 228, 233, 240, 250, 254, 262, 265, 277, 279, 283, 297, 301, 311, 328, 349, 388, 426, 458, 495, 513], "ζ = 1": [-91, 56, 65, 90, 111, 136, 150, 160, 179, 180, 193, 198, 200, 208, 214, 214, 228, 231, 231, 240, 255, 265, 276, 280, 282, 293, 298, 310, 322, 334, 340, 401, 436, 465, 477, 505]}, "(0, ζ, 0)": {"ζ = 0": [-107, 0, 0, 0, 99, 147, 160, 160, 170, 171, 177, 206, 208, 210, 213, 216, 231, 239, 252, 254, 259, 262, 276, 281, 285, 288, 293, 302, 312, 349, 350, 391, 407, 437, 450, 458], "ζ = 1/2*": [-99, 34, 61, 89, 112, 130, 149, 150, 173, 182, 183, 196, 199, 203, 213, 228, 232, 237, 241, 243, 259, 260, 274, 279, 280, 283, 312, 315, 331, 333, 348, 394, 407, 449, 468, 485], "ζ = 1": [-91, 56, 65, 90, 111, 136, 150, 160, 179, 180, 193, 198, 200, 208, 214, 214, 228, 231, 231, 240, 255, 265, 276, 280, 282, 293, 298, 310, 322, 334, 340, 401, 436, 465, 477, 505]}, "(0, 0, ζ)": {"ζ = 0": [-107, 0, 0, 0, 99, 147, 160, 160, 170, 171, 177, 206, 208, 210, 213, 216, 231, 239, 252, 254, 259, 262, 276, 281, 285, 288, 293, 302, 312, 349, 350, 391, 407, 437, 450, 458], "ζ = 1/4*": [-81, 21, 44, 87, 107, 144, 153, 164, 165, 183, 184, 187, 205, 209, 222, 228, 236, 241, 256, 257, 258, 272, 277, 280, 283, 292, 295, 306, 312, 344, 347, 393, 407, 437, 449, 500], "ζ = 1/2": [-52, 36, 66, 71, 134, 144, 158, 164, 171, 180, 183, 188, 208, 225, 229, 232, 238, 239, 244, 247, 267, 270, 274, 280, 288, 290, 291, 310, 314, 346, 377, 393, 407, 436, 448, 531]}}, "density_of_states": {"bin_width_cm-1": 40, "percent_of_modes": [1, 4, 5, 10, 16, 14, 15, 14, 7, 3, 3, 5, 4, 0], "percent_imaginary": 1.2}, "mean_frequency_cm-1": null, "zero_point_energy_meV_per_atom": null, "vibrational_entropy_J_per_K_mol_atoms": null, "isochoric_heat_capacity_J_per_K_mol_atoms": null}, "ground_state": {"method": "r²SCAN", "program": "our DFT code", "energy_above_hull_meV_per_atom": 79, "magnetic_order": "ferromagnetic", "kind_of_order_is_decided_in_this_method": false}, "notes_on_the_results": {"notes": ["With so small a gap the electrons are smeared by 0.15 eV, as a metal's are, which can put some of them across it.", "The band gap in r²SCAN is too small for Born charges, so the LO–TO splitting is left out near Γ, and the top of each band of modes may be too low. So may the highest frequency, and any gap between the bands may be too wide or not be real.", "There are imaginary modes at 4 of the 6 wavevectors that were calculated. The lowest calculated mode is 107i cm⁻¹ at Γ. It has 82% of its kinetic energy on F. F moves furthest. So the crystal would distort at 0 K, unless zero-point motion prevents it. Heat can make such a structure stable, which harmonic phonons can't show.", "The sums over the modes don't count as values, since they need every mode to be real. With every imaginary mode, which is 1.2% of all, taken as a real one of the same size, the sums over the zone give a mean frequency of 248 cm⁻¹, a zero-point energy of 46.2 meV per atom, and at 298 K an entropy of 25.0 and a heat capacity of 21.8 J/(K·mol of atoms).", "The forces are those of its calculated ferromagnetic order at 0 K.", "The remaining notes are on the crystal's structure and ground state.", "The magnetic order is undecided, since a rougher run with opposed spins, which are slight within the atomic spheres, ended near or below parallel spins and wasn't followed up.", "In r²SCAN, a gap as narrow as this crystal's is often half the real one, or less."]}, "run_times": {"this_property": ["Our DFT code, r²SCAN single point, 100 runs (spin-polarised): from 16 s (12 atoms, 320 k-points) to 3.0 min (24 atoms, 160 k-points) on 16 vCPUs, summing to 2.0 h.", "phonopy, phonon spectrum and thermal properties from given force constants (12 atoms): 3 s on 4 vCPUs (AMD EPYC).", "phonopy, phonon density of states from given force constants (12 atoms): 2 s on 4 vCPUs (AMD EPYC).", "phonopy, phonon dispersion from given force constants (12 atoms): 2 s on 4 vCPUs (AMD EPYC).", "Together these used 31 vCPU-hours."]}}